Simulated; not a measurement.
{"formula": "Li2Ga3SbO8", "space_group": "R-3m", "property": "Mössbauer parameters", "of": {"nucleus": "121Sb"}, "method": {"name": "r²SCAN", "program": "dft", "known_error": "In our tests its isomer shifts missed 16 measured ones by 0.5 mm/s on average, and its quadrupole couplings missed 83 measured ones of various elements, three of them Sb's, by 10% in the median."}, "notes": ["The parameters are for atoms at rest. Velocities are for the γ ray of 37.13 keV. The coupling is eQVzz, for the ground level's tabulated quadrupole moment Q of −543 mb (Stone, IAEA, INDC(NDS)-0833, 2021).", "The isomer shift is against InSb, from the density at the nucleus by a straight line that is fitted to the measured shifts of 16 sites. In our tests that line put InSb itself at +0.47 mm/s, and not at zero. How well it ranks similar crystals hasn't been tested.", "Spin–orbit coupling is left out, which can move the gradients at and beside Sb. In our tests it moved some heavy elements' by next to nothing, and Bi's in Bi₂Se₃ by over half.", "The remaining notes are on the crystal's structure and ground state.", "The gap in r²SCAN is typically 20 to 30% too narrow, by our tests."], "structure": {"cell": {"a": 5.877, "c": 14.786}, "sites": [["Li", "6c", 0, 0, 0.3681], ["Ga", "9d", 0.5, 0, 0.5], ["Sb", "3a", 0, 0, 0], ["O", "6c", 0, 0, 0.2325], ["O", "18h", 0.1525, 0.8475, 0.0848]], "relaxed_in": "r²SCAN", "starting_structure": "a calculated one, made by putting other elements into a structure from the Materials Project or the Crystallography Open Database and relaxing it with the learned potential PET-OMat"}, "values": {"sites": {"Sb": {"isomer_shift_mm_per_s": 7.67, "quadrupole_coupling_mm_per_s": 2.85, "Vzz_1e21_V_per_m2": -6.51, "asymmetry": 0, "Vzz_axis": "along c"}}}, "ground_state": {"method": "r²SCAN", "program": "dft", "energy_above_hull_meV_per_atom": 20, "magnetic_order": "none"}, "notes_on_the_results": {"notes": ["By Löwdin's projections, Sb's valence shell holds 0.97 s and 1.77 p electrons, of which the p orbital along the axis of Vzz holds 0.59 electrons, and the two across it 0.59 each on average. These counts move charge from anions to cations, so they compare only between sites with like neighbours, and to about 0.03 electron. In our tests an imbalance of under 0.2 electron followed the gradient poorly. In a few test crystals an s electron was worth about −19 mm/s of shift, and a p electron +1."]}, "run_times": {"this_property": ["r²SCAN single point with electric field gradients (14 atoms, 320 k-points): 14 s on 4 vCPUs (Intel Xeon).", "r²SCAN single point (14 atoms, 320 k-points): 18 s on 4 vCPUs (Intel Xeon).", "Together these used 2.1 vCPU-minutes."]}}